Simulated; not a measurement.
{"formula": "Zr3SiO8", "space_group": "I-42m", "property": "point defect", "of": {"defect": "Al on Si's site"}, "method": {"name": "r²SCAN supercell at one k-point, searched from several starting structures in PBEsol, corrected for its size, and set against HSE06's band edges", "program": "VASP 6.6.1, with our DFT code for the band edges and the permittivity, and pydefect 0.10.1 for the correction", "known_error": "Twenty-four acceptors' levels were 0.26 eV from measured ones on average, and mostly too deep; formation energies were 0.5 eV off for Schottky and Frenkel pairs, nearly all in halides, and a like calculation of neutral oxygen vacancies was 0.8 eV off."}, "notes": ["Charges from +3 to −1 were calculated, in a supercell of 96 atoms whose images lie 9.9 Å apart. There, at one mean-value k-point, away from Γ, VASP relaxed twelve defect structures with PBEsol, and then, with r²SCAN, the best at each charge that the defect held. A relaxation stops, often at its first step in the second functional, once it is predicted to gain under 4 meV more in the first or 8 meV in the second, and that gain is counted. One that runs out of steps may have up to 50 meV left. The size correction (after Kumagai and Oba) uses a static permittivity of 16 to 24 by axis.", "This Al has no valence electron left to give once the defect's charge is −1, so at +1 the further holes are on the host's atoms, some of which may have formed a new bond. Only the nearest neighbours are listed, so longer bonds may be left out. HSE06 often makes so wide a gap too narrow, by a few tenths of an eV or, in the widest, by over 2 eV, so levels may lie further from one edge or both than is given, and one just inside the true gap may be missed. The edges' error also passes into the formation energies of charged states, and of those with a shallow or localised carrier.", "The remaining notes are on the crystal's structure and ground state.", "The gap in r²SCAN is typically 20 to 30% too narrow, by our tests."], "caution": "Some of these results are doubtful; see the notes after them.", "values": {"host_band_gap_eV": 5.66, "stable_charges": [1, -1], "transition_levels": [{"charges": "+1/-1", "above_valence_band_eV": 0.81, "below_conduction_band_eV": 4.85}], "formation_energy_with_fermi_level_at_valence_band_top_eV": {"+1": 0.8, "-1": 2.4}, "formation_energy_with_fermi_level_in_mid_gap_eV": -0.42, "growth_for_these_energies": {"favours_the_defect": "most", "chemical_potentials_from_elements_at_0_K_eV": {"Al": -6.62, "Si": -7.11}, "in_equilibrium_with": ["the phases into which the crystal would decompose, in its place", "O₂ gas at 1000 K and 1 bar", "solid ZrO₂ from the Materials Project", "solid Al₂O₃ from the Materials Project"]}}, "structure": {"cell": {"a": 4.966, "c": 10.455}, "sites": [["Zr", "2a", 0, 0, 0], ["Zr", "4d", 0, 0.5, 0.25], ["Si", "2b", 0, 0, 0.5], ["O", "8i", 0.1893, 0.1893, 0.1613], ["O", "8i", 0.201, 0.201, 0.4161]], "relaxed_in": "r²SCAN", "starting_structure": "a calculated one from the Open Quantum Materials Database"}, "ground_state": {"method": "r²SCAN", "program": "our DFT code", "energy_above_hull_meV_per_atom": 47, "magnetic_order": "none"}, "notes_on_the_results": {"notes": ["Aligned by the mean electrostatic potential, HSE06's valence-band top lies 0.76 eV below r²SCAN's, and its conduction-band bottom 0.37 eV above r²SCAN's, whose gap is 4.53 eV with the supercell's settings. Unless it is said below, a deep level stays put while those edges move, so its depth changes by that edge's shift.", "The level (+1/−1) takes more than one electron at once (negative U), and there the charge 0 lies 0.16 eV higher with its hole self-trapped (and its self-interaction taken out).", "At a charge of −1, it has 4 O at 1.79 Å, where Si had 4 O at 1.66 Å. At a charge of +1, it has 5 O at 1.73 to 2.04 Å, where Si had 4 O at 1.66 Å, and lies 0.4 Å off the site.", "These energies put the crystal 47 meV per atom above its competing phases of other formulas, so it is taken as level with them, which narrows the chemical potentials' range or fixes them.", "The following capture's numbers are only for information, and aren't settled, since one of its two states is never stable. At a charge of 0 the defect can capture an electron from the conduction-band bottom, which frees 5.01 eV. The atoms then move, by 3.1 amu^½ Å in mass-weighted distance, and give 1.28 eV to phonons, so the emission peaks at 3.73 eV. Of that relaxation, 0.32 eV is the correction for the cell's size, mostly for the ions' polarisation beyond it. The motion and its forces are only those within the cell. By the forces that set off that motion, the phonons' mean energy is 54 meV, and so the Huang–Rhys factor is 24. That makes the band 0.62 eV wide at half its height in the cold, and 0.70 eV at 300 K. The two states' parabolas cross 2.7 eV up, which is the classical barrier to capture without light. Any error in HSE06's gap passes into these energies. This capture is at the level (0/−1), 0.64 eV above the valence-band top and 5.01 eV below the conduction-band bottom. That isn't among the levels above, since the state at a charge of 0 misses being stable by 0.16 eV where it comes nearest. In that state the hole traps itself. 67% of its orbital is on one O, with 7% on another O nearby. The first O's bond to Al, of 1.79 Å, lengthens by 0.03 Å, and its 3 bonds to Zr, of 2.18 to 2.41 Å, lengthen by between 0.04 and 0.42 Å. The O moves 0.26 Å relative to those neighbours.", "With the Fermi level at the valence-band top, the formation energy is 1.76 eV at a charge of 0. By these runs that charge is never stable.", "O₂ is taken as no richer than at 1000 K and 1 bar, and all else is at 0 K. With the Fermi level less than 3.25 eV below the conduction-band bottom its energy is below zero, so it would form until it had pushed the Fermi level back."]}, "run_times": {"this_property": ["Our DFT code, r²SCAN single point (12 atoms, 75 k-points): 5 s on 4 vCPUs (Intel Xeon 6975P-C).", "Our DFT code, HSE06 single point with band energies (12 atoms, 75 k-points, bands at 4 k-points): 84 s on 16 vCPUs (AMD EPYC).", "Our DFT code, r²SCAN single point with band energies (12 atoms, 147 k-points, bands at 4 k-points): 6 s on 4 vCPUs (Intel Xeon 6975P-C).", "Our DFT code, r²SCAN DFPT Γ-point phonons, permittivity and Born charges with their ground state (12 atoms, 75 k-points, further k-points of its own for the field's response): 13 s on 16 vCPUs (AMD EPYC).", "pydefect, finite-size charge corrections, 18 runs: 2 to 4 s each on 4 vCPUs, summing to 51 s.", "Its runs, timed or not, include those on the perfect crystal, and any on an element, but not those behind its hull of competing phases."]}}